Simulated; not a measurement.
{"formula": "Ag5F7", "space_group": "P-1", "property": "phonon spectrum", "method": {"name": "harmonic phonons by finite displacements in r²SCAN", "program": "Our DFT code for the forces and phonopy 4.13 for the interpolation, with our own scripts for the force constants and sums", "known_error": "In our tests of r²SCAN, 11 of 136 crystals with a measured structure had an imaginary mode, and in 7 crystals whose lowest mode was at 20i to 73i cm⁻¹, VASP's lay within 9 cm⁻¹ of it."}, "notes": ["The force constants are from frozen waves at 8 distinct wavevectors, on a superlattice that is at least 6 Å across. The softest waves were calculated again with more k-points.", "The zone's boundary is listed only where a wave doubles the cell.", "The dispersion's lines are in the reciprocal axes of the conventional cell, and run from Γ up to the wave that doubles the primitive cell. A point with * is interpolated, which is least sure for the lowest branches, and can make a real mode imaginary. On a superlattice under 10 Å across, a low mode with * can be off by half or more, as one was in our test of HfVGe. Without the LO–TO splitting, its longitudinal modes may be too low at ζ = 0, and any interpolated point is less sure.", "A negative frequency is an imaginary one.", "Wavevectors q are in the reciprocal axes of the conventional cell.", "The remaining notes are on the crystal's structure and ground state.", "r²SCAN can choose the wrong magnetic order, or give one to a crystal that really has none."], "caution": "Some of these results are doubtful; see the notes after them.", "structure": {"cell": {"a": 3.348, "b": 5.68, "c": 9.579, "alpha": 104.77, "beta": 92.27, "gamma": 100.23}, "sites": [["Ag", "1a", 0, 0, 0], ["Ag", "2i", 0.14, 0.2248, 0.417], ["Ag", "2i", 0.3426, 0.5983, 0.1935], ["F", "1f", 0.5, 0, 0.5], ["F", "2i", -0.0376, 0.9387, 0.2097], ["F", "2i", 0.209, 0.4997, 0.6362], ["F", "2i", 0.2943, 0.6917, 0.9497]], "relaxed_in": "r²SCAN", "starting_structure": "a calculated one from the Alexandria database"}, "values": {"has_imaginary_modes": true, "most_imaginary_frequency_cm-1": -54, "most_imaginary_at": "Γ", "highest_frequency_cm-1": 400, "optical_frequencies_at_gamma_cm-1": [-54, 42, 47, 54, 69, 75, 80, 86, 89, 104, 110, 113, 123, 131, 131, 136, 141, 149, 159, 170, 174, 188, 198, 206, 222, 250, 286, 289, 308, 337, 375, 379, 386], "frequencies_at_zone_boundary_cm-1": {"q = (1/2, 1/2, 1/2)": [-54, 30, 41, 48, 59, 67, 71, 72, 75, 78, 91, 100, 106, 109, 115, 116, 127, 141, 145, 152, 159, 184, 188, 196, 200, 210, 215, 234, 247, 266, 286, 302, 335, 378, 384, 389], "q = (1/2, 1/2, 0)": [-38, 33, 41, 55, 60, 63, 64, 74, 78, 80, 97, 99, 106, 109, 113, 117, 126, 131, 147, 156, 165, 180, 185, 198, 204, 210, 213, 229, 243, 266, 292, 304, 333, 382, 384, 390], "q = (0, 0, 1/2)": [-37, 18, 24, 28, 29, 60, 60, 68, 76, 79, 79, 80, 105, 111, 116, 121, 128, 134, 137, 142, 150, 165, 168, 170, 174, 199, 224, 226, 261, 274, 289, 310, 338, 376, 381, 391], "q = (0, 1/2, 0)": [33, 41, 41, 48, 54, 55, 58, 59, 65, 65, 96, 98, 110, 114, 121, 126, 127, 131, 140, 144, 151, 164, 167, 187, 198, 212, 226, 236, 245, 272, 287, 295, 333, 378, 386, 399], "q = (0, 1/2, 1/2)": [36, 38, 43, 47, 47, 54, 57, 59, 65, 70, 86, 100, 114, 115, 119, 124, 132, 137, 138, 153, 160, 172, 175, 184, 189, 205, 210, 229, 269, 276, 282, 286, 337, 380, 388, 400], "q = (1/2, 0, 1/2)": [38, 53, 58, 58, 61, 70, 71, 81, 86, 87, 95, 108, 112, 114, 121, 131, 142, 147, 155, 160, 164, 177, 180, 181, 201, 206, 218, 235, 244, 269, 270, 294, 332, 382, 388, 398], "q = (1/2, 0, 0)": [46, 48, 58, 59, 62, 70, 70, 81, 87, 92, 93, 102, 110, 117, 120, 125, 138, 151, 152, 166, 168, 169, 186, 195, 196, 206, 216, 222, 250, 272, 281, 283, 333, 386, 388, 398]}, "dispersion_cm-1": {"(ζ, 0, 0)": {"ζ = 0": [-54, 0, 0, 0, 42, 47, 54, 69, 75, 79, 86, 89, 104, 110, 113, 123, 131, 131, 136, 141, 149, 159, 170, 174, 188, 198, 206, 222, 250, 286, 289, 308, 337, 375, 379, 386], "ζ = 1/4*": [22, 32, 44, 59, 62, 66, 69, 73, 83, 87, 92, 99, 102, 114, 117, 127, 132, 142, 145, 148, 156, 171, 178, 182, 197, 201, 207, 228, 241, 271, 285, 294, 335, 381, 386, 392], "ζ = 1/2": [46, 48, 58, 59, 62, 70, 70, 81, 87, 92, 93, 102, 110, 117, 120, 125, 138, 151, 152, 166, 168, 169, 186, 195, 196, 206, 216, 222, 250, 272, 281, 283, 333, 386, 388, 398]}, "(0, ζ, 0)": {"ζ = 0": [-54, 0, 0, 0, 42, 47, 54, 69, 75, 79, 86, 89, 104, 110, 113, 123, 131, 131, 136, 141, 149, 159, 170, 174, 188, 198, 206, 222, 250, 286, 289, 308, 337, 375, 379, 386], "ζ = 1/4*": [22, 26, 29, 43, 50, 56, 61, 63, 68, 70, 78, 102, 107, 111, 117, 123, 133, 136, 139, 144, 145, 166, 169, 175, 196, 205, 209, 240, 247, 261, 286, 306, 335, 380, 384, 392], "ζ = 1/2": [33, 41, 41, 48, 54, 55, 58, 59, 65, 65, 96, 98, 110, 114, 121, 126, 127, 131, 140, 144, 151, 164, 167, 187, 198, 212, 226, 236, 245, 272, 287, 295, 333, 378, 386, 399]}, "(0, 0, ζ)": {"ζ = 0": [-54, 0, 0, 0, 42, 47, 54, 69, 75, 79, 86, 89, 104, 110, 113, 123, 131, 131, 136, 141, 149, 159, 170, 174, 188, 198, 206, 222, 250, 286, 289, 308, 337, 375, 379, 386], "ζ = 1/4*": [-44, 9, 15, 29, 38, 41, 63, 69, 72, 79, 83, 92, 99, 111, 115, 124, 128, 132, 136, 142, 150, 163, 168, 170, 179, 199, 215, 226, 255, 280, 287, 311, 336, 376, 381, 388], "ζ = 1/2": [-37, 18, 24, 28, 29, 60, 60, 68, 76, 79, 79, 80, 105, 111, 116, 121, 128, 134, 137, 142, 150, 165, 168, 170, 174, 199, 224, 226, 261, 274, 289, 310, 338, 376, 381, 391]}}, "density_of_states": {"bin_width_cm-1": 20, "percent_of_modes": [1, 5, 9, 10, 8, 9, 9, 7, 6, 6, 6, 3, 2, 4, 4, 1, 3, 0, 1, 7], "percent_imaginary": 0.4}, "mean_frequency_cm-1": null, "zero_point_energy_meV_per_atom": null, "vibrational_entropy_J_per_K_mol_atoms": null, "isochoric_heat_capacity_J_per_K_mol_atoms": null}, "ground_state": {"method": "r²SCAN", "program": "our DFT code", "energy_above_hull_meV_per_atom": 2, "magnetic_order": "antiferromagnetic"}, "notes_on_the_results": {"notes": ["With so small a gap the electrons are smeared by 0.15 eV, as a metal's are, which can put some of them across it.", "The band gap in r²SCAN is too small for Born charges, so the LO–TO splitting is left out near Γ, and the top of each band of modes may be too low. So may the highest frequency, and any gap between the bands may be too wide or not be real.", "There are imaginary modes at 4 of the 8 wavevectors that were calculated. The lowest calculated mode is 54i cm⁻¹ at Γ. It has 64% of its kinetic energy on F and 36% on Ag. F moves furthest. So the crystal would distort at 0 K, unless zero-point motion prevents it. Heat can make such a structure stable, which harmonic phonons can't show.", "The sums over the modes don't count as values, since they need every mode to be real. With every imaginary mode, which is 0.4% of all, taken as a real one of the same size, the sums over the zone give a mean frequency of 164 cm⁻¹, a zero-point energy of 30.5 meV per atom, and at 298 K an entropy of 37.1 and a heat capacity of 23.3 J/(K·mol of atoms). The lowest gap in the spectrum runs from 312 to 331 cm⁻¹.", "The forces are those of its calculated antiferromagnetic order at 0 K.", "The remaining notes are on the crystal's structure and ground state.", "Without a U, the gap in r²SCAN of a compound with moments on an open d shell can be several times too narrow."]}, "run_times": {"this_property": ["Our DFT code, r²SCAN single point, 255 runs (spin-polarised): from 47 s (24 atoms, 192 k-points) to 7.6 min (48 atoms, 270 k-points) on 16 vCPUs, summing to 11 h.", "Our DFT code, r²SCAN single point, 44 runs (48 atoms, 270 k-points, spin-polarised): 2.2 to 6.0 min each on 32 vCPUs (AMD EPYC), summing to 3.4 h.", "phonopy, phonon spectrum and thermal properties from given force constants (12 atoms): 2 s on 4 vCPUs (AMD EPYC).", "phonopy, phonon density of states from given force constants (12 atoms): 1 s on 4 vCPUs (AMD EPYC).", "phonopy, phonon dispersion from given force constants (12 atoms): 1 s on 4 vCPUs (AMD EPYC).", "Together these used 281 vCPU-hours."]}}